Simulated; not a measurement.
{"formula": "SrCo2GeN", "space_group": "Cmcm", "property": "orbital make-up of the electronic states", "method": {"name": "r²SCAN, with Löwdin's projections of the states", "program": "our DFT code", "known_error": "In our tests on 61 crystals, our DFT code and VASP agreed within 0.05 eV on a centre and 1 point on a share nine times in ten, but another choice of orbitals often changes a share by 10 to 60% of itself, and typically moves a centre by 0.1 eV, or by 0.3 for an early metal's d and 0.7 for a metal's p."}, "notes": ["Our DFT code projects the states on free atoms' orbitals, made orthogonal by Löwdin's method, and our own script averages over energy, so counts and shares are approximate.", "A shell's centre is the mean energy of the middle 80% of its filled states, over all its element's atoms, and its marks are the means around their 10% and 90% points. Its count includes its share of the bonds, so a formally empty shell has one too.", "What a shell has below the lowest energy that is counted, as in the 2s bands of N, O and F, is left out, so its count can be short.", "Energies are from the Fermi level, and states are counted down to −12 eV, or −17 for Ge 4s. A shell may have gaps between its marks, so its centre is a mean and needn't be a level. Weight in a distant band can pull a mark far out, and the centre too.", "Densities of states are of both spins, and are converged to about 5%, except beside narrow peaks and in dips. Those at the Fermi level are averaged over about 0.1 eV, so beside a steep edge they take in its tail.", "The rest of the states lies in shells that aren't named, such as most elements' outer s, or in no orbital, as between the atoms. Most metals' empty p shells aren't projected on, so their neighbours' counts and shares take in part of that weight.", "The empty d shell of Sr is projected on for the shares, and not for the counts.", "The d shell of Sr is wide enough to take in part of the neighbours' states, so its weight at the Fermi level can be too high.", "The remaining notes are on the crystal's structure and ground state.", "r²SCAN can give a metal moments that are too large, or that the real one lacks, and can choose the wrong order.", "r²SCAN puts the magnetic metals Cr, Fe and Co too low in energy beside many of their compounds, so this crystal's energy above the hull may be too high."], "values": {"filled_shells": {"Co 3d": {"electrons_per_atom": 7.7, "centre_eV": -2.32, "lower_mark_eV": -4.8, "upper_mark_eV": -0.7}, "Ge 4s": {"electrons_per_atom": 1.5, "centre_eV": -9.15, "lower_mark_eV": -10.0, "upper_mark_eV": -5.5}, "Ge 4p": {"electrons_per_atom": 3.3, "centre_eV": -3.15, "lower_mark_eV": -5.0, "upper_mark_eV": -1.0}, "N 2p": {"electrons_per_atom": 4.3, "centre_eV": -4.39, "lower_mark_eV": -6.0, "upper_mark_eV": -1.7}}, "states_at_the_fermi_level_per_eV_per_atom": 0.37, "mean_states_per_eV_per_atom_in_ranges_from_the_fermi_level": {"−1.5 to 0 eV": 0.84, "−0.3 to 0 eV": 0.46, "0 to 0.3 eV": 0.3, "0 to 1.5 eV": 0.62}, "shares_at_the_fermi_level_percent": {"Co 3d": 67, "N 2p": 11, "Sr 4d": 9, "Ge 4p": 7, "Ge 4s": 1, "the rest": 6}, "states_at_the_fermi_level_per_eV_per_atom_of_its_element": {"Sr 4d": 0.16, "Co 3d": 0.61, "Ge 4s": 0.024, "Ge 4p": 0.14, "N 2p": 0.19}}, "structure": {"cell": {"a": 3.903, "b": 10.912, "c": 6.89}, "sites": [["Sr", "4c", 0, 0.449, 0.25], ["Co", "8f", 0, 0.1574, 0.0575], ["Ge", "4c", 0, 0.7279, 0.25], ["N", "4a", 0, 0, 0]], "relaxed_in": "r²SCAN", "starting_structure": "a calculated one from the Alexandria database"}, "ground_state": {"method": "r²SCAN", "program": "our DFT code", "energy_above_hull_meV_per_atom": 38, "magnetic_order": "antiferromagnetic"}, "notes_on_the_results": {"notes": ["Within 1.5 eV of the Fermi level the density of states, per eV and atom and averaged over about 0.1 eV, is highest (1.45) at −0.95 eV. It stays above half of that from −2.33 to −0.73 eV, which reaches beyond those 1.5 eV. Within 1.5 eV of the Fermi level it is lowest (0.29) at +0.25 eV."]}, "run_times": {"this_property": ["Our DFT code, r²SCAN single point with density of states, 2 runs (20 atoms, 180 k-points, 1,020-point k-mesh for the density of states, spin-polarised): 68 to 89 s each on 16 vCPUs (AMD EPYC).", "Of these, the runs added for the analysis of the shells (methods run: r²SCAN) used 24 vCPU-minutes.", "Of these, the runs added for the analysis of the Fermi level (methods run: r²SCAN) used 18 vCPU-minutes.", "A calculation may also rest on runs that weren't added for it."]}}